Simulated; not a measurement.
{"formula": "KCdGeBr5", "space_group": "C2/c", "property": "band gap", "method": {"name": "HSE06, without phonons or spin–orbit coupling, but for the values that name the coupling", "program": "dft", "known_error": "In our tests on 31 oxides and halides of Zn, Cd, Ga, In, Ge, Sn or Sb, HSE06's gap was nearly always narrower than the measured one, by 0.55 eV on average."}, "notes": ["Coordinates of k are in the reciprocal axes of the conventional cell."], "values": {"band_gap_eV": 2.97, "gap_type": "indirect", "valence_top_at": "zone-boundary point k = (0, 1, 0)", "conduction_bottom_at": "Γ", "least_direct_gap_eV": 3.12, "least_direct_gap_at": "Γ", "band_gap_with_spin_orbit_eV": 2.94}, "structure": {"cell": {"a": 9.2, "b": 12.329, "c": 10.125, "beta": 112.38}, "sites": [["K", "4e", 0, 0.3476, 0.25], ["Cd", "4e", 0, 0.6837, 0.25], ["Ge", "4a", 0, 0, 0], ["Br", "4e", 0, 0.0815, 0.25], ["Br", "8f", 0.1274, 0.2055, 0.6053], ["Br", "8f", 0.1864, 0.4387, 0.9573]], "relaxed_in": "r²SCAN+rVV10", "starting_structure": "a calculated one from the Alexandria database"}, "ground_state": {"method": "r²SCAN+rVV10", "program": "dft", "energy_above_hull_meV_per_atom": 67, "band_gap_eV": 2.48, "magnetic_order": "none"}, "notes_on_the_results": {"notes": ["The gap with spin–orbit coupling is HSE06's, less the 0.03 eV that the coupling takes from the gap in r²SCAN on this structure."]}, "run_times": {"this_property": ["HSE06 single point with band energies (16 atoms, 3×3×3 k-mesh, bands at 4 k-points): 22 s on 32 vCPUs (Intel Xeon).", "r²SCAN single point (16 atoms, 3×3×3 k-mesh): 16 s on 4 vCPUs (Intel Xeon).", "r²SCAN single point (16 atoms, 84 k-points): 26 s on 16 vCPUs (Intel Xeon).", "r²SCAN single point with band energies (16 atoms, 3×3×3 k-mesh, bands at 52 k-points): 21 s on 16 vCPUs (Intel Xeon).", "r²SCAN single point with band energies (16 atoms, 3×3×3 k-mesh, bands at 10 k-points): 19 s on 4 vCPUs (Intel Xeon).", "r²SCAN+SOC single point with band energies (16 atoms, 3×3×3 k-mesh, with a search for the band edges over many further k-points): 28 s on 16 vCPUs (Intel Xeon).", "Together these used 34 vCPU-minutes.", "Of these, the runs added for a study of the band edges with spin–orbit coupling (methods run: r²SCAN, r²SCAN+SOC) used 22 vCPU-minutes.", "A calculation may also rest on runs that weren't added for it."]}}